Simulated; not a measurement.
{"formula": "CaMn2PuO6", "space_group": "R3", "property": "relaxed structure and formation energy", "method": {"name": "r²SCAN+U (U = 1.7 eV on Mn)", "program": "dft", "known_error": "On oxides and halides with a U in our tests, it missed measured formation enthalpies by 0.03 eV per atom and volumes by 1% on average."}, "notes": ["A learned potential took the relaxation's first steps, and DFT finished it. No distortion of lower symmetry was looked for, except any that an order of spins or orbitals brings, so the crystal may be unstable against one.", "The values with spin–orbit coupling rest on a further run, with no atom moved and the spins started along c. All the others leave it out. With Pa to Cm we haven't tested the coupling's effect on the formation energy against measurement, and it can differ much between functionals and between programs.", "The hull is built from a list of measured and predicted phases of these elements, in the same method. Most of those were relaxed by a learned potential and then loosely by DFT, which in a few left the potential's cell as it was.", "The energies of the metals with a U, and of O₂, F₂ and Cl₂, each have a shift that is fitted to measured formation enthalpies.", "The density takes Pu's mass number as 244.", "The states at the Fermi level are averaged over about 0.1 eV.", "A label such as Mn1 counts that element's sites, in the structure's order.", "Our list of phases has no other structure of this formula, so none was compared.", "A partly filled 5f shell has several states in r²SCAN, and a calculation can end in one that is up to 0.1 eV per atom above the lowest, with another gap and another ranking of the magnetic orders.", "The moments on plutonium are the spins alone, without the orbital moment, which opposes the spin and is usually as large or larger. The real moments on plutonium, and their order, may be quite different, or they may vanish.", "Plutonium has no stable isotope, so this crystal is radioactive.", "r²SCAN puts the filled 5f levels of plutonium too high and the empty ones too low, which can close a gap, and then makes its magnetic order unreliable.", "r²SCAN+U can choose the wrong magnetic order, or give one to a crystal that really has none."], "caution": "Some of these results are doubtful; see the notes after them.", "structure": {"cell": {"a": 5.464, "c": 13.062}, "sites": [["Ca", "3a", 0, 0, 0], ["Mn", "3a", 0, 0, 0.2491], ["Mn", "3a", 0, 0, 0.7483], ["Pu", "3a", 0, 0, 0.5061], ["O", "9b", -0.0781, 0.2546, 0.1647], ["O", "9b", 0.0955, 0.7556, 0.3282]], "relaxed_in": "r²SCAN+U (U = 1.7 eV on Mn)", "before_relaxation": {"source": "a calculated one from the Alexandria database", "space_group": "R3", "cell": {"a": 5.552, "c": 14.966}, "sites": [["Ca", "3a", 0, 0, 0], ["Mn", "3a", 0, 0, 0.2084], ["Mn", "3a", 0, 0, 0.7203], ["Pu", "3a", 0, 0, 0.5136], ["O", "9b", 0.0018, 0.3189, 0.1131], ["O", "9b", 0.0614, 0.6962, 0.2718]]}}, "values": {"formation_energy_eV_per_atom": -2.726, "energy_above_hull_meV_per_atom": 107, "band_gap_eV": 0.0, "states_at_fermi_level_per_eV_per_atom": 0.46, "unenhanced_sommerfeld_coefficient_mJ_per_K2_per_mol_of_atoms": 1.08, "density_g_per_cm3": 7.23, "volume_Å3_per_atom": 11.26, "magnetic_order": "ferromagnetic", "kind_of_order_is_decided_in_this_method": false, "net_moment_μB_per_formula_unit": 12.0, "formation_energy_with_spin_orbit_eV_per_atom": -2.733, "band_gap_with_spin_orbit_eV": 0.0, "states_at_fermi_level_with_spin_orbit_per_eV_per_atom": 0.43, "dimensions_of_bonding": 3, "is_polar": true, "nearest_neighbours_Å": {"Mn–O": 1.95, "Pu–O": 2.25, "Ca–O": 2.33}, "neighbours": {"Ca": "9 O (3 at 2.33, 3 at 2.71 and 3 at 2.75 Å) [3 more O at 3.14 Å]", "Mn1": "6 O (3 at 1.95 and 3 at 1.98 Å) [MnO₆ octahedron, angles 85 to 95°]", "Mn2": "6 O (3 at 1.96 and 3 at 1.98 Å) [MnO₆ octahedron]", "Pu": "9 O (3 at 2.25, 3 at 2.58 and 3 at 2.85 Å) [3 more O at 3.22 Å]", "O1": "2 Mn at 1.98 Å (152° apart), 1 Pu at 2.25 Å and 2 Ca at 2.71 and 2.75 Å", "O2": "2 Mn at 1.95 and 1.96 Å (156° apart), 1 Ca at 2.33 Å and 2 Pu at 2.58 and 2.85 Å"}, "shortest_distances_of_other_pairs_Å": {"Mn–Pu": 3.16, "Ca–Mn": 3.25, "Ca–Pu": 3.79, "Mn–Mn": 3.83}, "lowest_mixture_of_other_formulas": [{"formula": "CaMn2O4", "space_group": "Pbcm", "share_of_atoms": 0.7, "formation_energy_eV_per_atom": -2.469}, {"formula": "PuO2", "space_group": "Fm-3m", "share_of_atoms": 0.3, "formation_energy_eV_per_atom": -3.679, "structure_is_from": "the Materials Project"}], "energy_above_that_mixture_meV_per_atom": 107}, "notes_on_the_results": {"notes": ["The crystal's relaxation moved far from the starting structure.", "Through its 9 O, Ca shares faces with 2 Mn, edges with 6 Mn and 6 Pu, and corners with 6 Ca. Through its 6 O, each Mn shares faces with 1 Ca and 1 Pu, edges with 3 Ca and 3 Pu, and corners with 6 Mn (Mn–O–Mn 152 to 156°). Through its 9 O, Pu shares faces with 2 Mn, edges with 6 Ca and 6 Mn, and corners with 6 Pu.", "The formation energy is relative to fcc Ca, Mn's fitted energy, distorted δ-Pu (not its usual form, antiferromagnetic in r²SCAN, unlike the real metal) and O₂'s fitted energy.", "The Mn ions lie on a symmetry axis and, by a rough count from the net moment, may have their d level partly filled, and no run started from a Jahn–Teller distortion that alternates from ion to ion. So r²SCAN+U could have missed a gap that needs such a distortion, or an order of the orbitals or charges.", "Occupations of the d shells' natural orbitals, out of 1 for each spin, with U = 1.7 eV on Mn: Mn2, majority 0.99 × 3, 0.72 × 2 and minority 0.20 × 2, 0.08 × 3; Mn1, majority 0.99 × 3, 0.72 × 2 and minority 0.20 × 2, 0.08 × 3.", "The electrons with a U may settle in several states, and this is the lowest that a search found in this cell.", "The crystal comes out as a metal with its U, which suits insulators: a U favours moments, and an order of charges or orbitals that would open a gap can be missed."]}, "run_times": {"relaxation_and_ground_state": ["The learned potential PET-OMat, first guess at the structure, which DFT may not use (10 atoms): 9 s on 4 vCPUs (AMD EPYC).", "r²SCAN+U single point, 16 runs (10 atoms, spin-polarised): from 16 s (50 k-points, light settings) to 2.3 min (6×6×6 k-mesh, light settings) on 4 vCPUs (Intel Xeon), summing to 15 min.", "r²SCAN+U single point, 24 runs (spin-polarised): from 17 s (20 atoms, 108 k-points, light settings) to 15 min (20 atoms, 180 k-points) on 16 vCPUs (Intel Xeon), summing to 34 min.", "r²SCAN+U search for the lowest filling of the orbitals, 2 runs (10 atoms, spin-polarised, light settings): 44 s (25 k-points) and 3.8 min (3×3×3 k-mesh) on 4 vCPUs (Intel Xeon).", "r²SCAN+U relaxation, 9 runs (spin-polarised): from 89 s (20 atoms, 81 k-points, 2 steps) to 31 min (20 atoms, 180 k-points, 23 steps) on 16 vCPUs (Intel Xeon), summing to 77 min.", "r²SCAN+U single point with band energies, 2 runs (10 atoms, 9×9×9 k-mesh, spin-polarised): 94 s (bands at 25 k-points) and 3.0 min (bands at 294 k-points) on 16 vCPUs (Intel Xeon).", "r²SCAN+U single point with density of states (10 atoms, 162 k-points, 1,296-point k-mesh for the density of states, spin-polarised): 76 s on 16 vCPUs (Intel Xeon).", "r²SCAN+U+SOC single point with density of states (10 atoms, 162 k-points, 1,296-point k-mesh for the density of states): 4.0 min on 16 vCPUs (Intel Xeon).", "Together these used 33 vCPU-hours."]}}